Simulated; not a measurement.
{"formula": "WCrFe", "space_group": "Imma", "property": "magnetic ground state among collinear orders", "method": {"name": "r²SCAN", "program": "dft", "known_error": "On metals of V to Ni other than oxides and halides in our tests, it told rightly whether a magnet has a net moment or is an antiferromagnet in 82 of 96, made strong magnets' net moments 14% too large on average, and gave moments to 13 of 22 that have no magnetic order. Its competing phases and elements may have used any of our builds. Put on one zero, their energies agreed within 0.13 meV per atom in nine of ten, but about one magnetic run in fifty ended in another state."}, "notes": ["The moments are spins alone, and a site's is that within a sphere whose radius is about 0.4 of its atom's shortest bond.", "The values with spin–orbit coupling rest on a further run, with no atom moved and the spins started along c. All the others leave it out.", "r²SCAN puts the magnetic metals Cr, Fe and Co too low in energy beside many of their compounds, so one that has been made can seem unstable, most of all where that element is among its competing phases.", "Plain r²SCAN's moments in the antiferromagnetic metals that we tested were about right where the measured ones are large, but 1 to 2 μB too high where those are about 2 μB or less. Plain r²SCAN also gives moments, small or large, to many metals that have no magnetic order."], "caution": "Some of these results are doubtful; see the notes after them.", "values": {"magnetic_order": "antiferromagnetic", "kind_of_order_is_decided_in_this_method": false, "net_moment_μB_per_formula_unit": 0.0, "site_moments_μB": {"Cr": [0.81, -0.81], "Fe": [2.09, -2.09]}, "with_spin_orbit": {"sizes_of_spin_moments_μB": {"Cr": 0.82, "Fe": 2.07}}, "without_it_on_the_same_k_points": {"sizes_of_spin_moments_μB": {"Cr": 0.82, "Fe": 2.08}}, "list_of_orders": [{"order": "the ground state's order (spins opposed in all of the Cr–Cr pairs at 2.31 Å, all of the Fe–Fe pairs at 2.44 Å and all at 4.09 Å)", "energy_meV_per_magnetic_atom": -21}, {"order": "spins opposed in all of the Fe–Fe pairs at 2.44 Å and all at 4.09 Å (no moment on Cr)", "energy_meV_per_magnetic_atom": -16.5}, {"order": "spins opposed in all of the Fe–Fe pairs at 2.44 Å and none at 4.09 Å (no moment on Cr)", "energy_meV_per_magnetic_atom": -3.2}, {"order": "parallel spins (no moment on Cr)", "energy_meV_per_magnetic_atom": 0}]}, "structure": {"cell": {"a": 4.624, "b": 4.886, "c": 6.758}, "sites": [["W", "4e", 0, 0.25, 0.6256], ["Cr", "4c", 0.25, 0.25, 0.25], ["Fe", "4a", 0, 0, 0]], "relaxed_in": "r²SCAN", "starting_structure": "a calculated one from the Alexandria database"}, "ground_state": {"method": "r²SCAN", "program": "dft", "energy_above_hull_meV_per_atom": 231}, "notes_on_the_results": {"notes": ["By their coarse meshes of k-points, the list's energies can be several meV off.", "The magnetic order is undecided, since the lowest states are too close to rank with confidence. One of them has a net moment of 1.8 μB per formula unit, and the values are for another. Spins are opposed in all of the Cr–Cr pairs at 2.31 Å and in half of the Cr–Fe pairs at 2.38 Å. The spins form alternating (110) layers, 1.7 Å apart.", "This is the lowest state found from 24 collinear starts. The list's distances and energies, per Cr or Fe atom, are from rougher runs with fewer k-points, on one structure close to the final one. With the two compared states relaxed and with the full k-points, this state lies 7.4 meV per Cr or Fe atom below parallel spins. The list leaves out further states, from +7.8 up.", "In its magnetic order, a distortion strains the crystal by up to 0.9%, which is averaged out in the structure that is given."]}}